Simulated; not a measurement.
{"formula": "SrCa5O6", "space_group": "C2/m", "property": "point defect", "of": {"defect": "La on Ca's site", "site": ["Ca", "4h", 0, 0.1683, 0.5]}, "method": {"name": "HSE06 supercell at one k-point, with the atoms held where r²SCAN left them after a search in PBEsol, and corrected for its size", "program": "VASP 6.6.1, with our DFT code for the band gap and the permittivities, and pydefect 0.10.1 for the correction", "known_error": "Twenty donors' levels were 0.13 eV from measured ones on average, but the eight deeper than 0.1 eV were 0.3 off and the worst 1.2."}, "notes": ["Charges from +1 to −1 were calculated, in a supercell of 60 atoms whose images lie 9.7 Å apart. There, at one mean-value k-point, away from Γ, VASP relaxed twelve defect structures with PBEsol, and then, with r²SCAN, the best at each charge that the defect held. A relaxation stops, often at its first step in the second functional, once it is predicted to gain under 4 meV more in the first or 8 meV in the second, and that gain is counted. One that runs out of steps may have up to 50 meV left. The size correction (after Kumagai and Oba) uses a static permittivity of 15.3 to 15.6 by axis. Of three sites it is on the one that is lowest at a charge of +1, by 0.01 and 0.04 eV in PBEsol. Its other charges were started only there, and on another site its levels may differ.", "Only the nearest neighbours are listed, so longer bonds may be left out.", "The remaining notes are on the crystal's structure and ground state.", "The gap in r²SCAN is typically 20 to 30% too narrow, by our tests."], "caution": "Some of these results are doubtful; see the notes after them.", "values": {"host_band_gap_eV": 5.19, "stable_charges": [1, 0], "transition_levels": [{"charges": "+1/0", "above_valence_band_eV": null, "below_conduction_band_eV": null}]}, "structure": {"cell": {"a": 5.954, "b": 10.314, "c": 5.949, "beta": 109.48}, "sites": [["Sr", "2a", 0, 0, 0], ["Ca", "2d", 0, 0.5, 0.5], ["Ca", "4g", 0, 0.3334, 0], ["Ca", "4h", 0, 0.1683, 0.5], ["O", "4i", 0.2582, 0, 0.7435], ["O", "8j", 0.2433, 0.3281, 0.7462]], "relaxed_in": "r²SCAN", "starting_structure": "a calculated one from the Alexandria database"}, "ground_state": {"method": "r²SCAN", "program": "our DFT code", "energy_above_hull_meV_per_atom": 19, "magnetic_order": "none"}, "notes_on_the_results": {"notes": ["VASP then ran HSE06 on two of the defect's structures and on the perfect cell, with the atoms held. Those are the states that were stable in r²SCAN or might become so, with any other spin that lay lowest in PBEsol but that neither of the two could hold, and the hybrid hasn't tested any other charge. The valence-band top is the perfect cell's highest level, moved by r²SCAN's step from its k-point to the true top, and the gap of 5.2 eV is HSE06's by our DFT code.", "A carrier is widely spread in the hybrid. In so small a cell its exchange with itself and the size correction then make its level too deep, so that isn't settled.", "As the Fermi level rises through the gap, the defect's charge goes from +1 to 0. (+1/0) isn't settled, and came out 5.00 eV above the valence-band top and 0.19 eV below the conduction-band bottom. No negative state was found to be stable in the gap.", "Counting from the valence-band top, the study from r²SCAN's energies, in the same gap, has (+1/0) shallow, about 0.032 eV from the conduction-band bottom by a hydrogen-like model.", "At a charge of +1, it has 6 O at 2.38 to 2.46 Å, where Ca had 6 O at 2.35 to 2.45 Å. At a charge of 0, with one unpaired electron, it has 6 O at 2.38 to 2.46 Å, where Ca had 6 O at 2.35 to 2.45 Å.", "At a charge of 0 a carrier has a wide orbital, which in so small a cell gains up to 0.15 eV too much by exchange with itself, so it may be bound that much less.", "Where La has a partly filled d or f shell, its levels are less sure, since its structures and spins come from semilocal functionals, and a hybrid too can misplace such a shell. At a charge of −1 the extra electrons spread widely from each of the search's usual starting structures that settled in PBEsol, whose conduction band lies too low. So four distorted starting structures were relaxed again at a k-point where that band lies 0.58 eV higher. None gave a settled structure with those electrons localised in the gap. A DX centre isn't ruled out.", "HSE06 often makes so wide a gap too narrow, by a few tenths of an eV or, in the widest, by over 2 eV, so levels may lie further from one edge or both than is given, and one just inside the true gap may be missed."]}, "run_times": {"this_property": ["Our DFT code, r²SCAN single point (12 atoms, 60 k-points): 9 s on 4 vCPUs (AMD EPYC).", "Our DFT code, HSE06 single point with band energies (12 atoms, 36 k-points, bands at 1 k-point): 34 s on 16 vCPUs (AMD EPYC).", "Our DFT code, r²SCAN single point with band energies (12 atoms, 5×5×5 k-mesh, bands at 4 k-points): 13 s on 4 vCPUs (AMD EPYC).", "Our DFT code, r²SCAN DFPT Γ-point phonons, permittivity and Born charges with their ground state (12 atoms, 60 k-points, further k-points of its own for the field's response): 26 s on 16 vCPUs (AMD EPYC).", "pydefect, finite-size charge corrections, 12 runs: 2 to 3 s each on 4 vCPUs (AMD EPYC), summing to 33 s.", "Its runs, timed or not, include those on the perfect crystal, and the semilocal search for the defect's structures."]}}